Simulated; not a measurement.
{"formula": "Sr2FeN2", "space_group": "C2/m", "property": "magnetic ground state among collinear orders", "method": {"name": "r²SCAN", "program": "dft", "known_error": "On insulators without a U in our tests, it told rightly whether a magnet has a net moment or is an antiferromagnet in 124 of 135, missed measured ordered moments by 0.4 μB on average, and gave an order to 9 of 22 that really have none. Its competing phases and elements may have used any of our builds. Put on one zero, their energies agreed within 0.13 meV per atom in nine of ten, but about one magnetic run in fifty ended in another state."}, "notes": ["The moments are spins alone, and a site's is that within a sphere whose radius is about 0.4 of its atom's shortest bond.", "A label such as N1 counts that element's sites, in the structure's order.", "r²SCAN puts the magnetic metals Cr, Fe and Co too low in energy beside many of their compounds, so this crystal's energy above the hull may be too high."], "caution": "Some of these results are doubtful; see the notes after them.", "values": {"magnetic_order": "antiferromagnetic", "kind_of_order_is_decided_in_this_method": true, "net_moment_μB_per_formula_unit": 0.0, "site_moments_μB": {"Fe": [2.59, -2.59], "N1": [0.12, -0.12]}, "list_of_orders": [{"order": "the ground state's order (spins opposed in all of the Fe–Fe pairs at 2.42 Å, all at 4.90 Å and none at 5.24 Å)", "energy_meV_per_magnetic_atom": -361}, {"order": "spins opposed in all of the Fe–Fe pairs at 2.42 Å, half at 4.90 Å and half at 5.24 Å", "energy_meV_per_magnetic_atom": -359}, {"order": "spins opposed in all of the Fe–Fe pairs at 2.42 Å, all at 4.90 Å and all at 5.24 Å", "energy_meV_per_magnetic_atom": -358}, {"order": "spins opposed in all of the Fe–Fe pairs at 2.42 Å, none at 4.90 Å and none at 5.24 Å", "energy_meV_per_magnetic_atom": -358}, {"order": "parallel spins", "energy_meV_per_magnetic_atom": 0}]}, "structure": {"cell": {"a": 11.422, "b": 5.312, "c": 7.218, "beta": 123.26}, "sites": [["Sr", "4i", 0.0478, 0, 0.279], ["Sr", "4i", 0.3189, 0, 0.9066], ["Fe", "4i", 0.3738, 0, 0.3742], ["N", "4i", 0.1924, 0, 0.1182], ["N", "4i", 0.4808, 0, 0.6853]], "relaxed_in": "r²SCAN", "starting_structure": "a calculated one from the Alexandria database"}, "ground_state": {"method": "r²SCAN", "program": "dft", "energy_above_hull_meV_per_atom": 14}, "notes_on_the_results": {"notes": ["By their coarse meshes of k-points, the list's energies can be several meV off.", "Spins are opposed in all of the Fe–Fe pairs at 2.42 Å. The spins form (001) layers 1.5 to 4.5 Å apart, two up and two down.", "This is the lowest state found from 27 collinear starts. The list's distances and energies, per Fe, are from rougher runs with fewer k-points, on one structure close to the final one. With the two compared states relaxed and with the full k-points, this state lies 343 meV per Fe below parallel spins. The list leaves out further states, from −345 up. In the list, the state at 0 is a metal.", "Without a U, the gap in r²SCAN of a compound with moments on an open d shell can be several times too narrow."]}}